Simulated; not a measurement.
{"step": "PO* → O* + P*", "face": "Mo(321)", "about": "Part of a survey of atoms and small clusters of C, B, Si and P, some with N or O, which a precursor or co-reactant might leave in the thermal atomic layer deposition of Mo on itself. The slab was cut from the crystal at rev-vdW-DF2's lattice (a = 3.149 Å), and is 8.2 Å thick, with its lowest 45% of atoms held. It has narrow (110) terraces, between close-packed steps. In rev-vdW-DF2's tests of this slab with Cl, CO and an adatom, a finer k-mesh than the energies' moved an energy of adsorption by up to 0.02 eV (0.9%), a wider cell (where the site was the same) by 0.010 eV (0.5%), and more held layers by 0.007 eV (0.4%), where the percentages are of those energies' mean size.", "method": "Plane-wave PAW DFT in our DFT code. rev-vdW-DF2 made the structures and vibrations, from starts that learned potentials proposed, and r²SCAN+rVV10, optB88-vdW and RPBE are single points on those structures. optB88-vdW is close kin to rev-vdW-DF2, so their agreement shows little, and RPBE has no dispersion, so it binds large fragments too weakly. A star marks what is adsorbed. Each fragment is alone in its cell on a clean face, where a film that grows is crowded and rough. Energies are electronic, with no zero-point energy unless they say so. The slab is Mo66, with its lowest 30 atoms held, in a cell of 1.11 nm² by 22.5 Å, with a dipole correction. Its k-mesh is 2×2 shifted for structures and 3×3 for energies, which are extrapolated from a Gaussian smearing of 0.2 eV. Each energy had a search for lower electronic states. rev-vdW-DF2's also tested for a magnet, and the other methods have spin only where it found one. Wavenumbers are with the slab held still, so by the reduced mass the stretch of a bond to one of its atoms is too low, by up to about half where that atom is much the lighter. Reactants and products are each at their lowest found, and apart, from runs that aren't among those timed here. Atoms count as bonded within 1.22 times the sum of their covalent radii plus 0.1 Å, and hollows of different stacking aren't told apart.", "search": "The learned potential PET-MAD began 18 scans and 40 guesses with the bonds half made, and refined the lowest, which it also tried at 24 other places. Another learned potential climbed from 32 copies of the lowest tops. DFT tried 1 of the lowest paths, and a lower one may exist. Moves between sites and conformers are taken to be faster than the step. One calculator jumped between all these structures, which is the likely cause of any warning on its trajectory's energy.", "known_errors": ["Against 15 barriers of small molecules on Ru, Rh, Ir and NiAl, derived from measurements (three are those of functionals that match molecular beams, one of them RPBE), the mean absolute error was 0.41 eV (46% of the mean size) in rev-vdW-DF2, 0.50 (55%) in r²SCAN+rVV10, 0.35 (39%) in optB88-vdW and 0.16 (18%) in RPBE. On average rev-vdW-DF2 put the 7 from the gas 0.56 eV (77%) too low, the 5 splittings on the surface 0.29 eV (31%) too low and the 3 recombinations 0.28 eV (22%) too high. In rev-vdW-DF2, 29 differences between them of over 0.2 eV (0.87 on average) were 58% off, and 86% had the right sign. So rev-vdW-DF2 missed our pass mark (0.2 eV and 25%, with differences under 50% off and 85% right in sign). RPBE met it. Trends between faces are barely tested. No measured case had a halogen, a precursor or a large ligand, or was on Mo or a silicide.", "No measured case had B, Si, P, a bare cluster or a C–C scission, and the error in an energy of formation grows with each atom.", "A random 162 steps were searched again on PET-MAD alone, about three times as hard and from another seed. In rev-vdW-DF2 its top was over 0.1 eV lower (about 14% of a typical barrier) in 24, and that much higher in 11. Only 10 of the lower ones were converged saddles that lead to the products, and those were at most 0.5 eV lower.", "As a test of the program alone, VASP made r²SCAN+rVV10 single points on the same structures for 1099 steps of smaller fragments without spin. Its barriers differed from our DFT code's by a mean 0.004 eV (0.6% of their mean size), and by at most 0.03."], "outcome": "The top is a saddle that was converged on DFT's forces, with a negative curvature along its mode. DFT relaxations from its two sides gave the structures before and after it. Those could stop at 0.05 eV/Å, so either may be a shelf and no true minimum.", "top_above_the_reactants_eV": {"rev-vdW-DF2": 0.01, "r²SCAN+rVV10": 0.04, "optB88-vdW": 0.01, "RPBE": 0.01, "range": "0.03 eV, of values near zero (0.03 eV without RPBE)"}, "reaction_energy_eV": {"rev-vdW-DF2": -1.46, "r²SCAN+rVV10": -1.58, "optB88-vdW": -1.47, "RPBE": -1.42, "range": "0.16 eV, 11% of their mean size (0.12 eV without RPBE)", "signs": "agree"}, "rates": {"about": "By transition-state theory, at kT/h over the highest in free energy of the top and the two sides, with no tunnelling, diffusion or count of equivalent paths. Where two fragments meet, a constant is per site, and is to be multiplied by both coverages. The adsorbate's atoms vibrate harmonically on a rigid slab, with imaginary modes and those under 50 cm⁻¹ raised to that, which understates the entropy of what is loosely bound.", "°C": [200, 300, 400], "forward": {"rev-vdW-DF2_zero_point_change_to_the_top_eV": -0.02, "rev-vdW-DF2_prefactor_over_the_top_at_300_°C_per_s": "5.4e+12", "log10_rate_constant_per_s": {"rev-vdW-DF2": [12.8, 12.8, 12.8], "r²SCAN+rVV10": [12.5, 12.6, 12.6], "optB88-vdW": [12.8, 12.8, 12.8], "RPBE": [12.8, 12.8, 12.8], "range": [0.3, 0.2, 0.2], "range_without_RPBE": [0.3, 0.2, 0.2]}}, "backward": {"rev-vdW-DF2_zero_point_change_to_the_top_eV": -0.03, "rev-vdW-DF2_prefactor_over_the_top_at_300_°C_per_s": "9.0e+12", "log10_rate_constant_per_s": {"rev-vdW-DF2": [-2.4, 0.3, 2.2], "r²SCAN+rVV10": [-4.1, -1.1, 1.1], "optB88-vdW": [-2.5, 0.2, 2.1], "RPBE": [-2.0, 0.6, 2.5], "range": [2.1, 1.7, 1.4], "range_without_RPBE": [1.7, 1.4, 1.1]}}}, "in_rev-vdW-DF2": {"apart": {"PO*": "O to 2 Mo; P to 6 Mo", "O*": "O to 3 Mo", "P*": "P to 4 Mo"}, "along_the_path": {"before": {"eV_against_the_top_on_the_structures_mesh": -0.01, "parting_O1–P2_Å": 1.76, "bonded": "O to 2 Mo; P to 6 Mo"}, "top": {"eV_against_the_top_on_the_structures_mesh": 0.0, "parting_O1–P2_Å": 1.88, "bonded": "O to 2 Mo; P to 6 Mo"}, "after": {"eV_against_the_top_on_the_structures_mesh": -0.95, "parting_O1–P2_Å": 3.03, "bonded": "O to 2 Mo; P to 4 Mo"}}, "at_the_top": {"bonds_to_the_slab_Å": {"O1–Mo(s)": [2.09, 2.11], "P2–Mo(s)": [2.38, 2.48, 2.75, 2.76, 2.83, 3.07]}, "own_bonds_Å": {"O1–P2": 1.88}, "bader_charge_e": -1.29, "bader_charges_e": {"O1": -1.12, "P2": -0.17}, "work_function_eV": {"clean": 4.45, "with_it": 4.62}, "d_band_centre_of_the_bonded_atoms_when_clean_eV": -0.2, "largest_move_of_a_slab_atom_Å": 0.15, "wavenumbers_cm-1": "197i 141 213 259 300 478", "structure_Å": "O1 0.00 0.00 1.40; P2 1.38 0.96 0.55; Mo(s) 0.40 -1.57 0.05; Mo(s) -1.60 0.36 0.11; Mo(s) 0.33 1.14 -1.59; Mo(s) 2.38 -0.75 -1.37; Mo(s) 1.32 3.51 -0.67; Mo(s) 3.38 1.69 -0.71"}}, "run_times": ["a search for a fragment's poses with the learned potential PET-MAD (68 atoms): 117 s on 16 vCPUs (AMD EPYC).", "a search for a step's saddles with the learned potential PET-MAD (68 atoms): 524 s on 16 vCPUs (Intel Xeon).", "rev-vdW-DF2 search for a saddle and its ends in our DFT code, with the learned potential PET-MAD choosing the steps (68 atoms): 279 s on 16 vCPUs (AMD EPYC).", "rev-vdW-DF2 relaxation of a slab in our DFT code (66 atoms): 29 s on 16 vCPUs (AMD EPYC).", "rev-vdW-DF2 single point on a slab in our DFT code, with a search for lower electronic states, 3 runs (66 to 68 atoms): 15 to 509 s each on 16 vCPUs (AMD EPYC, Intel Xeon).", "r²SCAN+rVV10 single point on a slab in our DFT code, with a search for lower electronic states, 2 runs (66 to 68 atoms): 109 to 429 s each on 16 vCPUs (AMD EPYC, Intel Xeon).", "optB88-vdW single point on a slab in our DFT code, with a search for lower electronic states, 2 runs (66 to 68 atoms): 31 to 106 s each on 16 vCPUs (AMD EPYC, Intel Xeon).", "RPBE single point on a slab in our DFT code, with a search for lower electronic states, 2 runs (66 to 68 atoms): 29 to 38 s each on 16 vCPUs (AMD EPYC).", "searches for saddles and their ends with a learned potential, and not DFT (68 atoms): 13 s on one shared H100.", "rev-vdW-DF2 force constants of an adsorbate by finite differences in our DFT code (68 atoms): 479 s on 16 vCPUs (Intel Xeon)."]}